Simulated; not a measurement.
{"material": "amorphous SiO₂/largely crystalline HfO₂ with an oxide layer of 75% Ag and 25% C", "family": "dipole layers between amorphous silica and largely crystalline hafnia", "design": {"dopant": "C", "codopant": "Ag", "share": 75}, "added_cations_1e14_per_cm2": {"Ag": 5.44, "C": 1.81}, "method": "Learned potentials made this structure. NEP89 quenched the two films, and PET-MAD relaxed them, and then, with every mass set to 25 u, melted the middle of the stack at 5000 K, held it at 3200 K for 4.5 ps, cooled it to 1400 K in 9 ps and then to 100 K, and relaxed it. r²SCAN at 500 eV (PAW, Γ point, dipole correction) then relaxed it for up to 12 steps, towards 0.12 eV/Å. Atoms tagged 0 stayed where the potentials put them, and those tagged 2 moved as one body. The undoped stacks' and crystalline oxides' values were calculated beforehand in the DFT code, with the same PAW files. A threshold shift is the vacuum step of a blank, which is the same stack with a layer of HfO₂, less this stack's. In trials with C alone, no chain of bonds joined the silica to the hafnia in 12 of 16 cells. The shift of such a cell is that of two separate faces with the oxide between them, and not of a bonded gate stack. About half of the carbon was free CO₂.", "check_against_measurements": "This method missed its check: for six elements, differences between mean shifts were 0.32 V off, where 0.25 was allowed and predicting no change gives 0.44. That supports a large change's direction, and not its size. The other quantities are unchecked. No measured shift was compared for Ag. No measured shift was compared for C.", "limits": "There is no silicon channel, gate metal or fixed charge, and the layer was put at the interface by hand. The potentials have no explicit long-range electrostatics. PET-MAD's energies favour large dipoles more than r²SCAN's do, so it probably exaggerates differences between layers. The slab's free faces can set its gap. The melt's height is fixed by an assumed volume for each oxide, which the added thickness mostly repeats.", "note": "This is one small glass. Its step scatters from glass to glass by 0.6 to 1.2 V, depending on the layer, so only the mean of many is a prediction. A state's shares are as the DFT code divides it among the atoms, and another division would give other shares.", "zero_of_the_shifts": "The blank only adds HfO₂ to HfO₂, which should shift nothing, yet its vacuum step lies 0.26 ± 0.05 V from that of the stack with no layer, for an unknown cause. So the zero of these shifts is unsure by about that much, and those from the blank were mostly more negative than the measured ones.", "threshold_shift_of_all_cells_V": {"mean": -0.906, "standard_error": 0.093, "cells": 125, "mean_from_the_stack_with_no_layer": -0.631}, "r2SCAN": {"vacuum_step_hafnia_less_silica_eV": -0.5, "slab_gap_eV": 2.962, "highest_filled_state_shares": {"O": 0.5, "Si": 0.0, "Hf": 0.03, "Ag": 0.47, "C": 0.0}, "lowest_empty_state_shares": {"O": 0.48, "Si": 0.06, "Hf": 0.05, "Ag": 0.39, "C": 0.01}, "threshold_shift_V": -0.416, "largest_force_left_eV_per_angstrom": 0.18, "dopants": {"Ag": {"effective_coordination_number": 3.01, "oxygen_bond_angstrom": 2.276, "share_of_its_oxygens_on_Si": 0.25, "share_of_its_oxygens_on_Hf": 0.69}, "C": {"effective_coordination_number": 2.95, "oxygen_bond_angstrom": 1.279, "share_of_its_oxygens_on_Si": 0.17, "share_of_its_oxygens_on_Hf": 0.67}}, "Si_O_Si_bridges": 45, "oxygens_on_one_Si": 6, "O_O_bonds": 0}, "structure_from_the_learned_potentials": {"cell_angstrom": [10.5, 10.5, 29.0], "elements": "O O O O O O O O O O Si O O Si O Si O Si Si Si O O Si O Si Si O O O O O O O O O Si Si Si Si O O O O Si Si Si Si O O O O O O Si O Si Si Si O Si Si O O O Si O O O O O O O O O Hf O O Hf O O O O Hf Hf O Hf Hf O O O O O O O Hf Hf Hf O O O Hf O O O O Hf O O O O O Hf Hf O O O O Hf O O O Hf Hf O O Hf Hf O O O Hf O Hf O O Hf Hf O Hf O Hf O O O O Ag O Ag O O Ag O Ag Ag Ag O C C O", "tags": "111111010110011001101100110001111110100000001100101011010100010101000000212212122222111121121111122112211112221212222211212122112222211111212211111111111111111", "positions_angstrom": [[1.797, 5.247, 12.207], [4.309, 6.342, 12.695], [9.029, 9.935, 10.664], [0.712, 0.876, 10.43], [10.099, 3.685, 10.393], [0.156, 2.938, 13.222], [4.453, 9.65, 6.79], [7.501, 9.811, 15.616], [8.537, 1.467, 6.341], [9.232, 6.163, 11.214], [2.948, 6.302, 11.716], [7.376, 3.233, 5.028], [0.946, 4.693, 7.03], [3.299, 0.518, 14.492], [5.581, 0.158, 10.69], [6.876, 3.673, 8.952], [5.668, 2.308, 6.553], [5.67, 10.324, 12.321], [0.872, 2.583, 10.361], [7.638, 4.477, 6.069], [7.623, 4.591, 10.03], [6.972, 2.105, 9.436], [7.037, 1.801, 5.814], [3.736, 7.984, 8.849], [0.251, 1.424, 13.872], [10.193, 10.285, 9.612], [4.227, 7.091, 6.442], [0.634, 2.072, 6.622], [2.06, 8.692, 6.924], [8.852, 8.417, 12.696], [3.623, 1.482, 15.753], [3.601, 5.87, 10.255], [7.264, 0.124, 12.618], [9.898, 0.354, 12.959], [10.26, 4.961, 15.456], [10.15, 5.696, 7.054], [8.583, 6.836, 12.547], [1.544, 3.213, 7.36], [5.978, 0.838, 9.201], [6.539, 0.26, 5.437], [0.088, 8.867, 8.756], [5.784, 6.479, 8.419], [7.687, 3.846, 7.567], [4.573, 2.698, 7.679], [5.597, 7.248, 12.292], [4.68, 6.87, 9.542], [0.469, 8.68, 7.174], [9.09, 5.178, 5.929], [5.663, 7.413, 10.688], [5.279, 3.87, 8.594], [5.462, 8.777, 12.785], [10.352, 9.984, 6.398], [1.955, 2.856, 11.54], [8.725, 9.988, 12.275], [9.738, 0.863, 8.528], [1.571, 3.758, 12.886], [5.798, 6.813, 6.812], [9.203, 5.036, 10.023], [4.536, 1.378, 8.635], [9.944, 0.983, 6.928], [3.575, 8.362, 7.26], [7.002, 6.566, 12.764], [6.461, 5.6, 5.983], [1.854, 0.948, 13.754], [6.073, 9.755, 6.653], [4.486, 0.542, 13.267], [9.519, 5.755, 8.547], [6.605, 8.215, 6.501], [3.15, 3.108, 7.019], [6.627, 10.364, 8.069], [1.504, 2.949, 8.947], [10.481, 7.232, 6.657], [4.805, 1.377, 22.154], [3.058, 2.731, 19.61], [1.303, 8.098, 23.544], [1.3, 9.352, 21.961], [6.741, 2.588, 19.87], [6.551, 5.513, 22.443], [8.435, 7.154, 18.534], [1.305, 6.626, 22.156], [6.551, 4.138, 23.914], [8.299, 9.354, 21.961], [10.052, 5.515, 22.444], [4.804, 2.846, 23.545], [6.127, 5.246, 20.241], [1.229, 3.888, 19.513], [9.03, 0.119, 16.471], [10.062, 2.831, 19.477], [8.302, 6.629, 22.154], [10.078, 8.229, 20.308], [3.011, 9.562, 15.168], [1.306, 4.1, 21.964], [3.882, 8.329, 18.936], [6.208, 8.073, 19.973], [1.739, 8.791, 16.594], [1.143, 9.678, 19.825], [3.019, 1.638, 17.702], [3.054, 1.699, 23.971], [3.052, 4.14, 23.922], [1.028, 5.363, 18.082], [10.328, 6.776, 18.936], [10.048, 1.7, 23.971], [3.054, 6.95, 23.972], [1.806, 6.887, 15.941], [6.82, 0.03, 20.306], [4.751, 6.671, 19.623], [5.082, 6.019, 17.709], [6.552, 9.39, 23.919], [8.303, 1.382, 22.145], [4.802, 6.628, 22.152], [2.984, 10.445, 20.391], [10.05, 0.264, 22.444], [5.007, 3.463, 19.998], [6.551, 6.947, 23.971], [10.052, 6.95, 23.97], [4.808, 9.353, 21.959], [4.8, 4.101, 21.963], [3.052, 0.264, 22.444], [1.266, 8.146, 18.482], [4.737, 0.75, 18.393], [1.301, 1.376, 22.161], [4.854, 9.808, 19.789], [4.804, 8.098, 23.543], [10.32, 5.376, 20.332], [3.053, 9.391, 23.913], [8.302, 2.848, 23.54], [1.758, 4.824, 16.125], [10.432, 9.197, 16.137], [8.302, 4.106, 21.958], [6.557, 1.697, 23.968], [8.302, 8.098, 23.545], [10.051, 4.141, 23.915], [6.555, 0.261, 22.443], [2.21, 3.935, 14.346], [10.072, 0.336, 20.348], [8.115, 8.785, 19.904], [8.458, 1.526, 19.464], [8.132, 5.573, 15.505], [1.302, 2.85, 23.548], [3.279, 5.42, 20.246], [3.053, 5.512, 22.448], [10.047, 9.391, 23.916], [3.841, 4.884, 16.281], [1.767, 3.182, 17.404], [9.469, 6.149, 13.783], [5.926, 0.059, 16.778], [4.868, 3.808, 17.912], [1.73, 7.546, 13.865], [10.122, 1.398, 15.33], [8.625, 10.055, 18.444], [7.553, 7.807, 16.558], [8.313, 1.825, 17.502], [8.187, 3.746, 16.729], [8.202, 4.588, 19.463], [2.123, 9.908, 11.735], [2.262, 7.747, 11.738], [4.592, 4.902, 17.285], [9.264, 5.554, 14.949], [1.764, 0.11, 17.944]]}, "structure_after_r2SCAN": {"cell_angstrom": [10.5, 10.5, 29.0], "elements": "O O O O O O O O O O Si O O Si O Si O Si Si Si O O Si O Si Si O O O O O O O O O Si Si Si Si O O O O Si Si Si Si O O O O O O Si O Si Si Si O Si Si O O O Si O O O O O O O O O Hf O O Hf O O O O Hf Hf O Hf Hf O O O O O O O Hf Hf Hf O O O Hf O O O O Hf O O O O O Hf Hf O O O O Hf O O O Hf Hf O O Hf Hf O O O Hf O Hf O O Hf Hf O Hf O Hf O O O O Ag O Ag O O Ag O Ag Ag Ag O C C O", "tags": "111111010110011001101100110001111110100000001100101011010100010101000000212212122222111121121111122112211112221212222211212122112222211111212211111111111111111", "positions_angstrom": [[1.921, 5.239, 12.277], [4.411, 6.403, 12.726], [9.117, 9.924, 10.675], [0.758, 0.879, 10.405], [10.116, 3.666, 10.407], [0.41, 2.848, 13.165], [4.453, 9.65, 6.79], [8.162, 9.493, 15.302], [8.537, 1.467, 6.341], [9.296, 6.147, 11.178], [3.032, 6.329, 11.789], [7.376, 3.233, 5.028], [0.946, 4.693, 7.03], [3.648, 0.492, 14.276], [5.722, 0.071, 10.625], [6.876, 3.673, 8.952], [5.668, 2.308, 6.553], [5.901, 10.31, 12.239], [0.898, 2.579, 10.354], [7.638, 4.477, 6.069], [7.642, 4.576, 10.028], [6.967, 2.109, 9.426], [7.037, 1.801, 5.814], [3.736, 7.984, 8.849], [0.602, 1.331, 13.777], [10.235, 10.292, 9.601], [4.227, 7.091, 6.442], [0.634, 2.072, 6.622], [2.06, 8.692, 6.924], [8.997, 8.385, 12.667], [4.048, 1.425, 15.512], [3.656, 5.893, 10.308], [7.464, 0.164, 12.573], [10.117, 0.275, 12.967], [10.833, 4.986, 15.19], [10.15, 5.696, 7.054], [8.706, 6.804, 12.536], [1.544, 3.213, 7.36], [5.978, 0.838, 9.201], [6.539, 0.26, 5.437], [0.088, 8.867, 8.756], [5.784, 6.479, 8.419], [7.687, 3.846, 7.567], [4.573, 2.698, 7.679], [5.723, 7.252, 12.297], [4.705, 6.889, 9.562], [0.469, 8.68, 7.174], [9.09, 5.178, 5.929], [5.726, 7.419, 10.686], [5.279, 3.87, 8.594], [5.707, 8.79, 12.77], [10.352, 9.984, 6.398], [2.101, 2.867, 11.4], [8.896, 9.965, 12.29], [9.738, 0.863, 8.528], [1.814, 3.688, 12.796], [5.798, 6.813, 6.812], [9.223, 5.013, 10.013], [4.536, 1.378, 8.635], [9.944, 0.983, 6.928], [3.575, 8.362, 7.26], [7.125, 6.537, 12.76], [6.461, 5.6, 5.983], [2.17, 0.836, 13.545], [6.073, 9.755, 6.653], [4.762, 0.632, 13.054], [9.519, 5.755, 8.547], [6.605, 8.215, 6.501], [3.15, 3.108, 7.019], [6.627, 10.364, 8.069], [1.504, 2.949, 8.947], [10.481, 7.232, 6.657], [5.549, 1.162, 21.79], [3.762, 2.519, 19.335], [2.047, 7.883, 23.18], [2.044, 9.137, 21.596], [7.436, 2.337, 19.595], [7.296, 5.299, 22.079], [9.11, 6.902, 18.211], [2.049, 6.412, 21.792], [7.295, 3.924, 23.549], [9.043, 9.139, 21.597], [10.796, 5.3, 22.079], [5.548, 2.632, 23.181], [6.847, 5.034, 19.849], [1.918, 3.682, 19.194], [9.677, -0.234, 16.215], [10.744, 2.614, 19.141], [9.046, 6.415, 21.789], [10.785, 7.989, 19.99], [3.526, 9.486, 14.852], [2.05, 3.886, 21.6], [4.648, 8.121, 18.461], [6.901, 7.842, 19.637], [2.474, 8.513, 16.276], [1.842, 9.445, 19.477], [3.626, 1.43, 17.477], [3.798, 1.484, 23.607], [3.796, 3.925, 23.558], [1.73, 5.194, 17.773], [11.008, 6.563, 18.616], [10.792, 1.485, 23.607], [3.798, 6.736, 23.607], [2.578, 6.675, 15.61], [7.566, -0.214, 19.922], [5.481, 6.441, 19.212], [5.8, 5.788, 17.281], [7.296, 9.176, 23.555], [9.047, 1.167, 21.781], [5.547, 6.414, 21.788], [3.716, 10.2, 20.013], [10.794, 0.049, 22.08], [5.732, 3.241, 19.648], [7.295, 6.733, 23.606], [10.796, 6.735, 23.605], [5.552, 9.138, 21.594], [5.544, 3.887, 21.598], [3.796, 0.05, 22.079], [1.963, 7.911, 18.155], [5.412, 0.535, 18.014], [2.046, 1.162, 21.796], [5.573, 9.58, 19.401], [5.548, 7.883, 23.179], [11.039, 5.16, 19.994], [3.797, 9.176, 23.548], [9.046, 2.633, 23.176], [2.402, 4.686, 15.87], [11.132, 8.888, 15.706], [9.046, 3.891, 21.594], [7.301, 1.482, 23.604], [9.046, 7.884, 23.18], [10.795, 3.927, 23.551], [7.299, 0.047, 22.079], [2.657, 3.656, 14.14], [10.804, 0.124, 20.007], [8.818, 8.518, 19.594], [9.16, 1.286, 19.173], [8.608, 5.17, 15.347], [2.046, 2.635, 23.184], [4.016, 5.227, 19.878], [3.797, 5.297, 22.084], [10.791, 9.176, 23.552], [4.488, 4.61, 15.943], [2.417, 3.004, 17.186], [9.717, 6.185, 13.706], [6.6, -0.195, 16.444], [5.58, 3.585, 17.566], [1.196, 8.021, 13.674], [10.676, 1.268, 15.297], [9.439, 9.73, 18.138], [7.919, 7.516, 16.375], [8.85, 1.45, 17.233], [8.742, 3.329, 16.409], [8.919, 4.339, 19.048], [2.285, 9.882, 11.546], [2.298, 7.744, 11.764], [5.283, 4.656, 16.913], [9.715, 5.405, 14.794], [2.385, -0.114, 17.63]]}, "run_times": ["melt and quench of 2 cells with the learned potential PET-MAD, 64 runs (159 atoms): 2,135 to 7,452 s each on 4 vCPUs (AMD EPYC, Intel Xeon).", "r²SCAN relaxation, 126 runs (159 atoms): 114 to 886 s each on 16 vCPUs (AMD EPYC, Intel Xeon).", "HSE06 single point, 4 runs (159 atoms): 567 to 666 s each on 16 vCPUs (AMD EPYC, Intel Xeon)."]}